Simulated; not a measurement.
{"formula": "Sr3MnTiO7", "space_group": "I4mm", "property": "altermagnetism and spin splitting", "method": {"name": "r²SCAN+U (U = 1.7 eV on Mn and 1.4 eV on Ti)", "program": "dft", "known_error": "Its classing of a given order agreed with a second analysis for all 137 antiferromagnets in our tests, so it is as sure as the calculated order and structure."}, "notes": ["In the calculated order, spins are opposed in all of the Mn–Mn pairs at 3.85 Å and in none at 5.45 Å. The real crystal's pattern can be another.", "The remaining notes are on the crystal's structure and ground state.", "In our tests on oxides, the gap in r²SCAN with a U missed measured ones by 0.5 eV on average, and was about as often too wide as too narrow.", "r²SCAN+U can choose the wrong magnetic order, or give one to a crystal that really has none."], "structure": {"cell": {"a": 3.854, "c": 20.213}, "sites": [["Sr", "2a", 0, 0, 0], ["Sr", "2a", 0, 0, 0.1797], ["Sr", "2a", 0, 0, 0.3682], ["Mn", "2a", 0, 0, 0.5853], ["Ti", "2a", 0, 0, 0.7792], ["O", "2a", 0, 0, 0.4912], ["O", "2a", 0, 0, 0.6799], ["O", "2a", 0, 0, 0.8763], ["O", "4b", 0, 0.5, 0.0865], ["O", "4b", 0, 0.5, 0.2782]], "relaxed_in": "r²SCAN+U (U = 1.7 eV on Mn and 1.4 eV on Ti)", "starting_structure": "a calculated one, made by putting other elements into a structure from the Materials Project or the Crystallography Open Database and relaxing it with the learned potential PET-OMat"}, "values": {"is_altermagnet": false, "largest_spin_moment_within_a_sphere_μB": 2.57}, "ground_state": {"method": "r²SCAN+U", "program": "dft", "energy_above_hull_meV_per_atom": 11, "magnetic_order": "antiferromagnetic"}, "notes_on_the_results": {"notes": ["It isn't an altermagnet, since a translation takes one spin's atoms to the other's, which makes the two spins' bands the same at every k-point. None of the orders that were searched is one."]}}